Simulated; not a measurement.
{"formula": "Ba2AgAl3Sn4", "space_group": "P-4m2", "property": "orbital make-up of the electronic states", "method": {"name": "r²SCAN, with Löwdin's projections of the states", "program": "our DFT code", "known_error": "In our tests on 61 crystals, our DFT code and VASP agreed within 0.05 eV on a centre and 1 point on a share nine times in ten, but another choice of orbitals often changes a share by 10 to 60% of itself, and typically moves a centre by 0.1 eV, or by 0.3 for an early metal's d and 0.7 for a metal's p."}, "notes": ["Our DFT code projects the states on free atoms' orbitals, made orthogonal by Löwdin's method, and our own script averages over energy, so counts and shares are approximate.", "A shell's centre is the mean energy of the middle 80% of its filled states, over all its element's atoms, and its marks are the means around their 10% and 90% points. Its count includes its share of the bonds, so a formally empty shell has one too.", "Energies are from the Fermi level, and states are counted down to −12 eV, or −17 for Ba 5p, Al 3p, Sn 5s and Sn 5p. A shell may have gaps between its marks, so its centre is a mean and needn't be a level. Weight in a distant band can pull a mark far out, and the centre too.", "Densities of states are of both spins, and are converged to about 5%, except beside narrow peaks and in dips. Those at the Fermi level are averaged over about 0.1 eV, so beside a steep edge they take in its tail.", "The rest of the states lies in shells that aren't named, such as most elements' outer s, or in no orbital, as between the atoms. Most metals' empty p shells aren't projected on, so their neighbours' counts and shares take in part of that weight.", "The empty d shell of Ba is projected on for the shares, and not for the counts.", "The d shell of Ba is wide enough to take in part of the neighbours' states, so its weight at the Fermi level can be too high.", "These states are calculated without spin–orbit coupling, which would split Ba 5p and Sn 5p."], "values": {"filled_shells": {"Ba 5p": {"electrons_per_atom": 6.0, "centre_eV": -14.24, "lower_mark_eV": -14.3, "upper_mark_eV": -13.8}, "Ag 4d": {"electrons_per_atom": 9.8, "centre_eV": -5.0, "lower_mark_eV": -5.5, "upper_mark_eV": -4.1}, "Al 3p": {"electrons_per_atom": 2.2, "centre_eV": -3.84, "lower_mark_eV": -8.8, "upper_mark_eV": -1.1}, "Sn 5s": {"electrons_per_atom": 1.4, "centre_eV": -7.6, "lower_mark_eV": -9.6, "upper_mark_eV": -2.7}, "Sn 5p": {"electrons_per_atom": 3.1, "centre_eV": -2.89, "lower_mark_eV": -6.5, "upper_mark_eV": -0.7}}, "states_at_the_fermi_level_per_eV_per_atom": 0.31, "mean_states_per_eV_per_atom_in_ranges_from_the_fermi_level": {"−1.5 to 0 eV": 0.37, "−0.3 to 0 eV": 0.25, "0 to 0.3 eV": 0.32, "0 to 1.5 eV": 0.45}, "shares_at_the_fermi_level_percent": {"Sn 5p": 41, "Al 3p": 19, "Ba 5d": 14, "Sn 5s": 7, "Ag 4d": 1, "the rest": 18}, "states_at_the_fermi_level_per_eV_per_atom_of_its_element": {"Ba 5d": 0.22, "Ag 4d": 0.037, "Al 3p": 0.19, "Sn 5s": 0.053, "Sn 5p": 0.31}}, "structure": {"cell": {"a": 4.979, "c": 10.976}, "sites": [["Ba", "2g", 0, 0.5, 0.2439], ["Ag", "1a", 0, 0, 0], ["Al", "1b", 0.5, 0.5, 0], ["Al", "2g", 0, 0.5, 0.6231], ["Sn", "1c", 0.5, 0.5, 0.5], ["Sn", "1d", 0, 0, 0.5], ["Sn", "2g", 0, 0.5, 0.8707]], "relaxed_in": "r²SCAN", "starting_structure": "a calculated one from the Alexandria database"}, "ground_state": {"method": "r²SCAN", "program": "our DFT code", "energy_above_hull_meV_per_atom": 41, "magnetic_order": "none"}, "notes_on_the_results": {"notes": ["Within 1.5 eV of the Fermi level the density of states, per eV and atom and averaged over about 0.1 eV, is highest (0.70) at the upper end of that range. Within 1.5 eV of the Fermi level it is lowest (0.22) at −0.15 eV."]}, "run_times": {"this_property": ["Our DFT code, r²SCAN single point with density of states, 2 runs (10 atoms, 196 k-points, 1,014-point k-mesh for the density of states): 25 to 31 s each on 16 vCPUs (AMD EPYC).", "Of these, the runs added for the analysis of the shells (methods run: r²SCAN) used 6.7 vCPU-minutes.", "Of these, the runs added for the analysis of the Fermi level (methods run: r²SCAN) used 8.3 vCPU-minutes.", "A calculation may also rest on runs that weren't added for it."]}}